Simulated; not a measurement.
{"material": "amorphous SiO₂/largely crystalline HfO₂ with an oxide layer of 50% V and 50% W", "family": "dipole layers between amorphous silica and largely crystalline hafnia", "design": {"dopant": "V", "codopant": "W", "share": 50}, "added_cations_1e14_per_cm2": {"V": 3.63, "W": 3.63}, "method": "Learned potentials made this structure. NEP89 quenched the two films, and PET-MAD relaxed them, and then, with every mass set to 25 u, melted the middle of the stack at 5000 K, held it at 3200 K for 4.5 ps, cooled it to 1400 K in 9 ps and then to 100 K, and relaxed it. r²SCAN at 500 eV (PAW, Γ point, dipole correction) then relaxed it for up to 12 steps, towards 0.12 eV/Å. Atoms tagged 0 stayed where the potentials put them, and those tagged 2 moved as one body. The undoped stacks' and crystalline oxides' values were calculated beforehand in the DFT code, with the same PAW files. A threshold shift is the vacuum step of a blank, which is the same stack with a layer of HfO₂, less this stack's. Each film's order is measured by the strongest Bragg peak of its outermost 12 cations, which is 1 in a perfect crystal. With only that many atoms, even a glass has a sizeable peak by chance. They are mostly atoms that are held during the melt, so either film can be less ordered nearer the layer. A cell counts only if a chain of bonds to oxygen joins the silica to the hafnia. By our own rule, a bond is within 1.25 times the sum of two covalent radii, or 3.1 Å for Ag, Cd, Hg, Tl, Pb, Bi and Po. This test wasn't applied to the blank's cells, or to those of the check against measurements.", "check_against_measurements": "This method missed its check: for six elements, differences between mean shifts were 0.32 V off, where 0.25 was allowed and predicting no change gives 0.44. That supports a large change's direction, and not its size. The other quantities are unchecked. No measured shift was compared for V. No measured shift was compared for W.", "limits": "There is no silicon channel, gate metal or fixed charge, and the layer was put at the interface by hand. The potentials have no explicit long-range electrostatics. PET-MAD's energies favour large dipoles more than r²SCAN's do, so it probably exaggerates differences between layers. The slab's free faces can set its gap. The melt's height is fixed by an assumed volume for each oxide, which the added thickness mostly repeats.", "zero_of_the_shifts": "The blank only adds HfO₂ to HfO₂, which should shift nothing, yet its vacuum step lies 0.26 ± 0.05 V from that of the stack with no layer, for an unknown cause. So the zero of these shifts is unsure by about that much, and those from the blank were mostly more negative than the measured ones. This layer's mean shift is negative from the blank and positive from the stack with no layer, so the calculation doesn't show which way it moves a threshold.", "threshold_shift_of_all_cells_V": {"mean": -0.227, "standard_error": 0.069, "cells": 107, "mean_from_the_stack_with_no_layer": 0.031}, "r2SCAN": {"vacuum_step_hafnia_less_silica_eV": -1.505, "slab_gap_eV": 3.015, "highest_filled_state_shares": {"Si": 0.0, "O": 0.96, "Hf": 0.02, "W": 0.0, "V": 0.02}, "lowest_empty_state_shares": {"Si": 0.0, "O": 0.29, "Hf": 0.05, "W": 0.17, "V": 0.48}, "threshold_shift_V": -0.336, "largest_force_left_eV_per_angstrom": 0.099, "dopants": {"V": {"effective_coordination_number": 3.75, "oxygen_bond_angstrom": 1.706, "share_of_its_oxygens_on_Si": 0.14, "share_of_its_oxygens_on_Hf": 0.5}, "W": {"effective_coordination_number": 4.88, "oxygen_bond_angstrom": 1.851, "share_of_its_oxygens_on_Si": 0.06, "share_of_its_oxygens_on_Hf": 0.61}}, "strongest_Bragg_peak_of_the_outermost": {"Hf": 1.0, "Si": 0.5}, "fewest_bonds_to_cut_to_part_the_films": 4, "Si_O_Si_bridges": 46, "oxygens_on_one_Si": 4, "O_O_bonds": 0}, "structure_from_the_learned_potentials": {"cell_angstrom": [10.5, 10.5, 31.0], "elements": "Si O O O O Si Si O O O Si O Si O O Si Si O Si Si O O O O O O O Si O O Si O O O O O O O Si O Si Si O O Si O Si O O O O Si O O O O Si O O O Si O O Si O O Si O O Si Si Si O O O O Hf O O Hf Hf O O O O O Hf O O O O O Hf O O O Hf O O O O O O Hf O O Hf Hf Hf O O O O O Hf O O Hf Hf Hf O O Hf O O Hf O O O O Hf Hf O O Hf O Hf O Hf Hf O Hf Hf O W O O O O W V O V O O W O O O O O V W O O O V O O O O O O O", "tags": "111110100100100011010101010011010011110010011010100100100001111001011011112111211211121112121122212211112122121221111112222221212122112222122222111111111111111111111111111111", "positions_angstrom": [[9.171, 3.793, 12.642], [7.045, 7.43, 12.183], [2.473, 8.49, 11.526], [8.33, 9.745, 12.691], [9.186, 7.224, 13.742], [1.683, 9.349, 6.214], [9.092, 7.111, 9.808], [3.358, 4.165, 8.81], [4.925, 0.256, 5.972], [8.699, 8.635, 10.289], [9.61, 0.079, 6.398], [5.833, 0.377, 8.439], [3.252, 1.929, 11.766], [0.012, 7.313, 9.09], [5.95, 8.423, 5.642], [5.747, 9.278, 8.708], [8.228, 1.891, 10.333], [2.506, 3.302, 12.196], [7.364, 8.308, 6.486], [6.033, 0.951, 12.365], [2.105, 6.207, 8.057], [7.015, 1.172, 18.648], [8.967, 1.576, 6.22], [9.184, 2.74, 13.865], [4.511, 8.769, 7.763], [5.633, 8.664, 10.188], [7.072, 8.589, 8.07], [4.584, 9.181, 6.169], [8.797, 3.15, 11.193], [2.374, 0.61, 12.172], [1.116, 0.447, 8.519], [4.682, 1.823, 12.508], [8.209, 4.13, 6.911], [3.106, 8.949, 5.491], [4.489, 2.402, 17.332], [2.356, 5.974, 12.553], [9.241, 0.658, 10.607], [5.632, 9.872, 12.361], [8.014, 2.541, 7.143], [8.266, 6.064, 8.811], [9.239, 9.737, 11.371], [0.682, 6.831, 7.686], [0.907, 7.991, 6.608], [0.199, 9.473, 12.015], [5.779, 8.375, 11.791], [1.533, 2.036, 8.504], [7.92, 10.344, 14.151], [8.243, 2.182, 8.714], [1.478, 4.948, 10.356], [2.145, 10.183, 7.526], [6.48, 2.259, 6.735], [1.653, 9.857, 11.443], [10.131, 0.107, 7.956], [10.202, 5.732, 7.03], [6.845, 3.775, 18.126], [7.892, 6.78, 6.317], [8.597, 5.654, 7.261], [3.987, 2.076, 7.544], [8.492, 9.428, 6.079], [0.166, 4.434, 12.604], [1.612, 4.637, 11.95], [3.6, 6.461, 10.262], [6.798, 1.446, 10.997], [5.31, 1.259, 7.176], [0.48, 10.253, 5.52], [3.518, 1.93, 10.164], [3.064, 2.584, 8.742], [1.394, 10.288, 9.929], [4.604, 7.46, 12.424], [2.675, 5.5, 9.377], [3.216, 7.085, 11.728], [8.31, 6.51, 12.547], [7.006, 9.07, 17.895], [9.141, 0.307, 19.932], [1.882, 9.368, 23.695], [1.927, 1.073, 16.669], [7.341, 9.738, 19.796], [3.372, 5.178, 18.166], [8.88, 9.368, 23.694], [3.486, 9.455, 20.143], [1.852, 6.806, 21.401], [3.632, 9.042, 25.508], [5.384, 10.269, 20.189], [2.867, 6.706, 16.41], [10.487, 5.593, 21.807], [1.878, 1.396, 23.494], [0.131, 0.183, 16.563], [1.687, 8.205, 19.828], [0.664, 5.951, 15.633], [5.381, 4.116, 23.694], [7.135, 2.779, 21.681], [8.882, 4.12, 23.697], [5.33, 6.841, 21.369], [7.267, 0.289, 21.765], [3.631, 1.349, 25.448], [0.13, 6.601, 25.458], [3.633, 10.481, 23.977], [5.398, 5.412, 19.958], [7.131, 6.6, 25.453], [1.882, 4.12, 23.692], [0.116, 8.122, 21.628], [7.121, 5.578, 21.862], [1.73, 0.121, 20.073], [5.433, 1.48, 21.39], [0.134, 3.79, 25.507], [8.862, 3.086, 19.869], [5.381, 7.896, 25.084], [0.13, 10.483, 23.978], [7.091, 4.155, 20.169], [7.13, 3.79, 25.509], [0.098, 0.19, 21.835], [0.13, 9.044, 25.507], [8.879, 1.396, 23.497], [3.674, 5.493, 21.857], [10.414, 4.408, 20.042], [4.473, 7.744, 19.193], [8.073, 4.973, 12.981], [8.915, 1.706, 21.387], [8.766, 6.955, 21.353], [8.88, 7.896, 25.084], [8.882, 6.647, 23.5], [3.632, 6.6, 25.456], [5.38, 2.644, 25.083], [5.379, 1.395, 23.497], [0.131, 1.35, 25.45], [3.721, 4.188, 20.169], [7.129, 9.041, 25.508], [3.585, 0.245, 21.829], [5.379, 6.643, 23.5], [0.31, 2.812, 21.355], [8.881, 2.645, 25.083], [1.88, 7.897, 25.087], [5.805, 6.08, 17.109], [3.618, 8.003, 21.591], [0.132, 5.235, 23.985], [5.382, 9.366, 23.692], [3.632, 5.234, 23.982], [7.132, 1.349, 25.454], [1.949, 1.646, 21.402], [7.132, 5.232, 23.982], [1.88, 6.647, 23.503], [1.881, 2.645, 25.08], [7.132, 10.483, 23.98], [3.631, 3.791, 25.507], [4.38, 6.877, 17.552], [9.235, 6.364, 11.226], [2.309, 3.745, 15.976], [8.76, 5.604, 19.875], [3.567, 2.79, 21.679], [1.886, 5.103, 16.897], [6.357, 2.277, 17.576], [0.596, 4.647, 18.072], [8.887, 2.879, 15.648], [6.954, 1.092, 13.691], [9.06, 8.398, 19.845], [0.131, 9.466, 20.199], [0.138, 9.72, 18.277], [0.584, 8.874, 15.449], [9.95, 2.071, 16.758], [3.633, 0.058, 18.342], [6.934, 8.05, 21.045], [6.156, 9.352, 16.439], [10.104, 7.388, 15.338], [1.854, 5.176, 20.223], [4.641, 8.424, 16.53], [7.26, 2.34, 16.073], [3.098, 1.542, 17.86], [5.721, 0.384, 16.446], [9.144, 0.19, 15.124], [5.334, 2.876, 19.941], [7.068, 9.162, 14.92], [2.529, 2.507, 19.283], [8.936, 4.429, 15.969], [9.018, 7.496, 16.627]]}, "structure_after_r2SCAN": {"cell_angstrom": [10.5, 10.5, 31.0], "elements": "Si O O O O Si Si O O O Si O Si O O Si Si O Si Si O O O O O O O Si O O Si O O O O O O O Si O Si Si O O Si O Si O O O O Si O O O O Si O O O Si O O Si O O Si O O Si Si Si O O O O Hf O O Hf Hf O O O O O Hf O O O O O Hf O O O Hf O O O O O O Hf O O Hf Hf Hf O O O O O Hf O O Hf Hf Hf O O Hf O O Hf O O O O Hf Hf O O Hf O Hf O Hf Hf O Hf Hf O W O O O O W V O V O O W O O O O O V W O O O V O O O O O O O", "tags": "111110100100100011010101010011010011110010011010100100100001111001011011112111211211121112121122212211112122121221111112222221212122112222122222111111111111111111111111111111", "positions_angstrom": [[9.117, 3.849, 12.611], [6.968, 7.454, 12.134], [2.391, 8.475, 11.502], [8.253, 9.778, 12.655], [9.045, 7.303, 13.716], [1.683, 9.349, 6.214], [9.082, 7.132, 9.795], [3.358, 4.165, 8.81], [4.925, 0.256, 5.972], [8.693, 8.663, 10.268], [9.61, 0.079, 6.398], [5.833, 0.377, 8.439], [3.195, 1.941, 11.759], [0.012, 7.313, 9.09], [5.95, 8.423, 5.642], [5.747, 9.278, 8.708], [8.194, 1.92, 10.326], [2.422, 3.297, 12.177], [7.364, 8.308, 6.486], [5.97, 1.01, 12.314], [2.105, 6.207, 8.057], [6.766, 1.381, 18.551], [8.967, 1.576, 6.22], [9.123, 2.807, 13.843], [4.511, 8.769, 7.763], [5.591, 8.675, 10.18], [7.072, 8.589, 8.07], [4.584, 9.181, 6.169], [8.751, 3.189, 11.172], [2.342, 0.609, 12.174], [1.116, 0.447, 8.519], [4.627, 1.882, 12.496], [8.209, 4.13, 6.911], [3.106, 8.949, 5.491], [4.328, 2.633, 17.142], [2.331, 5.971, 12.553], [9.205, 0.694, 10.615], [5.569, 9.93, 12.321], [8.014, 2.541, 7.143], [8.266, 6.064, 8.811], [9.2, 9.767, 11.362], [0.682, 6.831, 7.686], [0.907, 7.991, 6.608], [0.149, 9.524, 12.039], [5.714, 8.419, 11.782], [1.533, 2.036, 8.504], [7.826, 10.416, 14.09], [8.243, 2.182, 8.714], [1.458, 4.963, 10.34], [2.145, 10.183, 7.526], [6.48, 2.259, 6.735], [1.605, 9.864, 11.446], [10.131, 0.107, 7.956], [10.202, 5.732, 7.03], [6.668, 3.998, 17.985], [7.892, 6.78, 6.317], [8.597, 5.654, 7.261], [3.987, 2.076, 7.544], [8.492, 9.428, 6.079], [0.111, 4.487, 12.576], [1.566, 4.655, 11.935], [3.591, 6.456, 10.28], [6.743, 1.492, 10.952], [5.31, 1.259, 7.176], [0.48, 10.253, 5.52], [3.495, 1.927, 10.166], [3.064, 2.584, 8.742], [1.359, 10.287, 9.931], [4.537, 7.527, 12.442], [2.675, 5.5, 9.377], [3.173, 7.096, 11.73], [8.231, 6.55, 12.512], [6.767, 9.254, 17.808], [8.928, 0.562, 19.787], [1.648, 9.655, 23.559], [1.791, 1.24, 16.507], [7.114, 9.985, 19.676], [3.204, 5.37, 18.047], [8.646, 9.655, 23.558], [3.261, 9.705, 20.014], [1.647, 7.055, 21.267], [3.398, 9.329, 25.372], [5.158, 10.496, 20.103], [2.697, 6.846, 16.269], [10.262, 5.858, 21.666], [1.643, 1.682, 23.358], [0.009, 0.331, 16.47], [1.47, 8.44, 19.713], [0.491, 6.064, 15.529], [5.147, 4.403, 23.558], [6.895, 3.038, 21.533], [8.648, 4.407, 23.561], [5.105, 7.099, 21.239], [7.049, 0.559, 21.628], [3.396, 1.636, 25.312], [-0.104, 6.888, 25.322], [3.398, 10.768, 23.841], [5.177, 5.658, 19.83], [6.897, 6.887, 25.317], [1.648, 4.407, 23.556], [-0.1, 8.391, 21.517], [6.897, 5.838, 21.727], [1.504, 0.367, 19.942], [5.2, 1.741, 21.247], [-0.1, 4.077, 25.371], [8.637, 3.341, 19.737], [5.146, 8.182, 24.948], [-0.104, 10.77, 23.842], [6.874, 4.406, 20.026], [6.896, 4.077, 25.373], [-0.136, 0.455, 21.704], [-0.104, 9.33, 25.371], [8.644, 1.683, 23.361], [3.449, 5.762, 21.719], [10.196, 4.659, 19.906], [4.23, 7.976, 19.056], [8.003, 5.012, 12.938], [8.687, 1.964, 21.241], [8.532, 7.199, 21.217], [8.646, 8.183, 24.948], [8.648, 6.934, 23.364], [3.398, 6.887, 25.32], [5.146, 2.931, 24.947], [5.144, 1.682, 23.361], [-0.104, 1.637, 25.314], [3.509, 4.44, 20.029], [6.895, 9.328, 25.372], [3.347, 0.516, 21.695], [5.144, 6.93, 23.364], [0.093, 3.065, 21.203], [8.647, 2.932, 24.947], [1.646, 8.184, 24.952], [5.639, 6.31, 17.011], [3.406, 8.266, 21.471], [-0.103, 5.522, 23.849], [5.148, 9.653, 23.556], [3.398, 5.52, 23.846], [6.898, 1.636, 25.318], [1.731, 1.905, 21.261], [6.897, 5.519, 23.846], [1.646, 6.934, 23.367], [1.647, 2.932, 24.944], [6.898, 10.77, 23.844], [3.397, 4.078, 25.372], [4.19, 7.078, 17.431], [9.201, 6.407, 11.225], [2.161, 3.87, 15.885], [8.542, 5.857, 19.736], [3.338, 3.054, 21.536], [1.731, 5.249, 16.773], [6.159, 2.5, 17.454], [0.438, 4.82, 17.953], [8.742, 3.001, 15.597], [6.899, 1.174, 13.624], [8.826, 8.65, 19.74], [-0.096, 9.708, 20.099], [-0.063, 9.904, 18.175], [0.433, 8.964, 15.437], [9.784, 2.197, 16.728], [3.463, 0.31, 18.235], [6.704, 8.303, 20.931], [5.956, 9.518, 16.328], [9.92, 7.505, 15.323], [1.638, 5.422, 20.094], [4.423, 8.614, 16.39], [7.089, 2.48, 15.977], [2.933, 1.778, 17.691], [5.529, 0.549, 16.294], [9.031, 0.289, 15.064], [5.107, 3.113, 19.777], [6.954, 9.262, 14.874], [2.347, 2.723, 19.106], [8.789, 4.552, 15.904], [8.855, 7.571, 16.633]]}, "notes_on_the_results": {"note": "This is one small cell. Its step scatters from cell to cell by 0.6 to 1.2 V, depending on the layer, so only the mean of many is a prediction. A state's shares are as the DFT code divides it among the atoms, and another division would give other shares. In 26 of the 107 cells in the mean, cutting 3 bonds or fewer would part the two films. The other 81 have a mean shift of −0.27 ± 0.08 V."}, "run_times": ["melt and quench of 2 cells with the learned potential PET-MAD, 64 runs (174 atoms): 2,150 to 5,982 s each on 4 vCPUs (AMD EPYC, Intel Xeon).", "r²SCAN relaxation, 128 runs (174 atoms): 134 to 1,128 s each on 16 vCPUs (AMD EPYC, Intel Xeon).", "HSE06 single point (174 atoms): 727 s on 16 vCPUs (AMD EPYC)."]}